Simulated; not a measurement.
{"what": "The least recoil energy that knocks N off a surface, as in sputtering and in the ion step of plasma atomic layer etching", "surface": "β-Si₃N₄(0001) with 6.0 NH₂ and 6.0 NH per nm²", "kick": "It's given to the N atom, along the outward normal.", "series": "Other records change the material, its ending, the modifier, its coverage, the kicked atoms or the angle.", "method": "Born–Oppenheimer molecular dynamics in plane-wave PAW DFT, with r²SCAN in VASP, a cutoff of 400 eV and no dipole correction. It has Γ alone, Gaussian smearing of 0.08 eV, whose free energy it follows, and the PAW files H, N and Si.", "search": "The kicked atoms are given one common velocity, and the rest start still, at 0 K. Velocity Verlet moves them on VASP's forces, with no thermostat and a time step that keeps each move under about 0.1 Å. As bonds stretch, the electrons are solved again from spin-polarised starts, and a lower state is taken. A trial near the threshold then goes back to about where that state became the lower. The energy that it still gains is added to the outward motion of the kicked atoms and their ligands. A trial ends once the leading atom has turned back, or has come clear, with whatever it carries, by 2.5 Å more than the covalent radii's sum and at least 4 Å, or by 0.8 Å less once it's over the whole slab and pulled by under 0.2 eV/Å. One that does neither in 1.6 ps or 700 steps, or that nears the slab's next image, counts as not leaving. One that is clear counts as leaving if it has energy to spare. That is its kinetic energy along the normal, less the binding that remains and the numerical drift of the total energy, of which a hot molecule, or one with atoms that weren't kicked, is charged only its rise's share. The binding comes from the slab and the fragment calculated apart, each neutral and as it stands. Kicks are tried until one that takes it off and one that doesn't lie within 6%. That assumes that a stronger kick never does less, which can fail where the atom runs into others or can take them with it. Where that seemed likely, a weaker kick was tried too.", "limits": "This is one site and one direction, and counts only the first flight. What leaves is taken to be neutral, and the electrons stay in their lowest state that was found. Their total spin is free to change, which a real flight may be too quick for, and would then cost more. There are no vibrations, which would spread the threshold, and no spin–orbit coupling, which would lower it for a heavy open-shell atom. It isn't the ion energy at which sputtering begins, since an ion passes on only part of its energy, and that has to be turned outwards.", "check_against_measurements": "Three thresholds in r²SCAN were checked against electron-beam damage. A threshold's largest part is the energy to free an atom, which was checked by 24 elements' cohesive energies, without zero-point or spin–orbit terms. In r²SCAN those are a mean of 0.36 eV (6%) off, and the differences between elements 0.51 eV (25%), of which 94% have the right sign. The three thresholds meet the marks that were set beforehand, and those differences miss theirs, of 20%. Neither check has a surface of this sort, so it's unchecked.", "slab": "H₄₅N₆₉Si₄₅, over 150 Å². The slab was cut from the bulk crystal, with five atomic planes. Its lowest layers are held at the bulk's places, and their cut bonds are capped with H. Its top was annealed with the learned potential PET-MAD-S 1.6, and r²SCAN+rVV10 then chose among several forms. The crystal's own narrow channels run straight through the slab, to its held back. Its lattice is r²SCAN+rVV10's, from our DFT code. Its free atoms were relaxed in r²SCAN in VASP, to a largest force of 0.04 eV/Å.", "threshold_in_r²SCAN": {"eV": 12.8, "between_eV": [12.43, 13.11], "found": "as the middle of those two kicks, to within 2.7%", "the_N_leaves_just_above_it_as": "NH"}, "the_kicked_atoms": {"about": "In r²SCAN, before the kick. Bonds are judged by distance, up to 1.25 times the covalent radii's sum, but none is counted between a compound's cations, and only one for an H on a non-metal. Bader's charges scatter by about 0.1 e between like atoms.", "kicked_mass_Da": 14.0, "depth_of_the_N_under_the_highest_atom_Å": 2.1, "bonds_to_the_rest_Å": {"N–Si": [1.73, 1.73, 1.73]}, "Bader_charges_e": {"the_kicked_N": -2.31, "mean_of_the_atoms_that_hold_it": {"Si": 3.08}}, "the_slab's_gap_on_these_k_points_eV": 4.03}, "frozen_removal_energy": {"about": "The energy to take the kicked atoms far away with every atom frozen, theirs and the slab's, as single points on the r²SCAN structure. The slab and the free atoms are each neutral, and each the lowest that a few starting spins led to. The other methods start from r²SCAN's electronic states, and only rVV10 has long-range dispersion. Nothing relaxes, so it's more than a desorption energy.", "eV": {"r²SCAN": 11.58, "r²SCAN+rVV10": 11.67, "PBEsol": 11.77, "RPBE": 10.81, "HSE06": 11.62}, "the_methods": "agree that it costs energy", "spread_eV": 0.96, "spread_%_of_r²SCAN's": 8.3, "moments_in_r²SCAN_μB": {"free N": 3, "the slab that is left": 1.0}}, "trials_in_r²SCAN": [{"kick_eV": 10.57, "outcome": "the N turned back", "after_fs": 31, "steps_calculated": 27, "highest_rise_Å": 1.65, "drift_of_the_total_energy_%_of_the_kick": 0.7}, {"kick_eV": 12.43, "outcome": "the N turned back", "after_fs": 41, "steps_calculated": 41, "highest_rise_Å": 2.04, "gained_by_changes_of_spin_state_eV": 0.02, "drift_of_the_total_energy_%_of_the_kick": 0.6}, {"kick_eV": 13.11, "outcome": "NH leaves", "after_fs": 214, "steps_calculated": 209, "highest_rise_Å": 4.8, "kinetic_energy_along_the_normal_eV": 0.23, "binding_that_remains_eV": 0.01, "spare_eV": 0.14, "gained_by_changes_of_spin_state_eV": 0.04, "drift_of_the_total_energy_%_of_the_kick": 2.2}, {"kick_eV": 13.83, "outcome": "N leaves", "after_fs": 98, "steps_calculated": 80, "highest_rise_Å": 4.95, "kinetic_energy_along_the_normal_eV": 0.65, "binding_that_remains_eV": 0.16, "spare_eV": 0.39, "gained_by_changes_of_spin_state_eV": 0.02, "drift_of_the_total_energy_%_of_the_kick": 0.7}, {"kick_eV": 16.51, "outcome": "N leaves", "after_fs": 53, "steps_calculated": 59, "highest_rise_Å": 4.83, "kinetic_energy_along_the_normal_eV": 4.05, "binding_that_remains_eV": 0.39, "spare_eV": 3.58, "gained_by_changes_of_spin_state_eV": 0.02, "drift_of_the_total_energy_%_of_the_kick": 0.5}], "the_slowest_flight_that_left": {"about": "In r²SCAN, after the kick of 13.11 eV. The rise, the kinetic energy and the pull are along the normal, for the centre of mass of the kicked atoms with any ligands that hung on them, less any that have broken away. Their moment is that within the PAW spheres, which hold only part of it.", "columns": ["fs", "rise_Å", "kinetic_energy_eV", "the_cell's_potential_energy_eV", "pull_back_eV_per_Å", "moment_μB"], "rows": [[4.08, 0.54, 11.68, 1.42, 5.48, 0.0], [8.67, 1.07, 7.6, 5.25, 9.21, 0.0], [13.68, 1.5, 3.72, 8.57, 8.09, 0.0], [23.83, 2.02, 1.16, 10.6, 1.56, 1.12], [38.83, 2.51, 0.51, 11.98, 1.06, 1.35], [67.33, 3.01, 0.07, 11.57, 0.49, 1.47], [136.35, 3.51, 0.07, 11.27, 1.22, 1.25], [167.79, 4.01, 0.19, 11.03, 0.7, 1.3], [197.65, 4.51, 0.21, 10.78, -0.38, 1.29]], "hardest_pull_eV_per_Å": 9.3, "at_a_rise_of_Å": 1.16, "as_NH_comes_clear": {"angle_from_the_normal_deg": 18, "kinetic_energy_of_its_sideways_motion_eV": 0.02, "kinetic_energy_of_its_rotation_and_vibration_eV": 0.66, "kinetic_energy_of_the_slab_eV": 1.49, "largest_move_of_an_atom_of_the_slab_Å": 1.1}}, "least_energy_of_a_particle_that_could_give_the_kick": {"about": "By the kinematics of one elastic head-on collision, from the r²SCAN threshold. They hold only for one direct hit from behind the atom, as by an electron that has crossed a thin foil, and aren't thresholds for a plasma's ions.", "an_ion_eV": {"He": 18.5, "Ne": 13.2, "Ar": 16.6, "Kr": 26.0, "Xe": 36.7}, "an_electron_keV": 75.9}, "tests_of_the_method": {"The frozen removal energy in r²SCAN on a shifted 2×2 mesh": {"eV": 11.57, "difference_eV": -0.01, "difference_%": -0.1}, "The frozen removal energy in r²SCAN with harder or semicore PAW files at 600 eV": {"eV": 11.58, "difference_eV": -0.01, "difference_%": -0.1}}, "structure": {"about": "In Å, with atoms counted from 0.", "cell": [[13.158, 0.0, 0.0], [-6.579, 11.395, 0.0], [0.0, 0.0, 23.3]], "symbols": ["Si", "Si", "Si", "Si", "Si", "Si", "Si", "Si", "Si", "N", "N", "N", "N", "N", "N", "N", "N", "N", "N", "N", "N", "Si", "Si", "Si", "Si", "Si", "Si", "Si", "Si", "Si", "N", "N", "N", "N", "N", "N", "N", "N", "N", "N", "N", "N", "Si", "Si", "Si", "Si", "Si", "Si", "Si", "Si", "Si", "N", "N", "N", "N", "N", "N", "N", "N", "N", "N", "N", "N", "Si", "Si", "Si", "Si", "Si", "Si", "Si", "Si", "Si", "N", "N", "N", "N", "N", "N", "N", "N", "N", "N", "N", "N", "Si", "Si", "Si", "Si", "Si", "Si", "Si", "Si", "Si", "N", "N", "N", "N", "N", "N", "N", "N", "N", "N", "N", "N", "H", "H", "H", "H", "H", "H", "H", "H", "H", "H", "H", "H", "H", "H", "H", "H", "H", "H", "H", "H", "H", "H", "H", "H", "H", "H", "H", "N", "N", "N", "H", "H", "H", "H", "H", "H", "N", "N", "N", "H", "H", "H", "H", "H", "H", "N", "N", "N", "H", "H", "H", "H", "H", "H"], "positions": [[1.52, 2.207, 3.197], [1.52, 9.804, 3.197], [8.099, 6.006, 3.197], [3.908, 4.011, 3.197], [10.487, 0.212, 3.197], [-2.672, 7.809, 3.197], [1.152, 5.177, 3.197], [7.731, 1.378, 3.197], [7.731, 8.975, 3.197], [2.193, 3.798, 3.197], [8.772, 0.0, 3.197], [-4.386, 7.597, 3.197], [-0.203, 9.989, 3.197], [6.376, 6.19, 3.197], [-0.203, 2.392, 3.197], [4.609, 2.426, 3.197], [4.609, 10.023, 3.197], [-1.97, 6.225, 3.197], [-4.406, 10.375, 3.197], [2.173, 6.577, 3.197], [8.752, 2.779, 3.197], [5.059, 1.591, 4.649], [5.059, 9.188, 4.649], [-1.52, 5.39, 4.649], [-3.908, 11.183, 4.649], [2.672, 7.384, 4.649], [9.251, 3.586, 4.649], [-1.152, 10.017, 4.649], [5.427, 6.218, 4.649], [-1.152, 2.42, 4.649], [4.386, 0.0, 4.649], [4.386, 7.597, 4.649], [-2.193, 3.798, 4.649], [0.203, 5.205, 4.649], [6.782, 1.406, 4.649], [6.782, 9.003, 4.649], [1.97, 1.372, 4.649], [1.97, 8.969, 4.649], [8.549, 5.171, 4.649], [4.406, 4.818, 4.649], [10.985, 1.02, 4.649], [-2.173, 8.617, 4.649], [1.506, 2.208, 6.103], [1.506, 9.805, 6.103], [8.085, 6.007, 6.103], [3.914, 3.998, 6.103], [10.493, 0.2, 6.103], [-2.665, 7.797, 6.103], [1.159, 5.189, 6.103], [7.739, 1.391, 6.103], [7.738, 8.988, 6.103], [2.193, 3.798, 6.131], [8.772, 0.0, 6.131], [-4.386, 7.597, 6.131], [-0.22, 9.988, 6.094], [6.359, 6.189, 6.094], [-0.22, 2.391, 6.094], [4.618, 2.413, 6.094], [4.618, 10.01, 6.094], [-1.961, 6.211, 6.094], [-4.399, 10.39, 6.094], [2.18, 6.592, 6.094], [8.759, 2.793, 6.094], [5.076, 1.587, 7.557], [5.075, 9.183, 7.557], [-1.504, 5.385, 7.557], [-3.912, 11.199, 7.557], [2.667, 7.4, 7.557], [9.246, 3.602, 7.557], [-1.163, 10.005, 7.557], [5.415, 6.206, 7.557], [-1.164, 2.408, 7.557], [4.386, 0.0, 7.648], [4.386, 7.597, 7.648], [-2.193, 3.799, 7.648], [0.216, 5.219, 7.556], [6.795, 1.42, 7.556], [6.795, 9.017, 7.556], [1.952, 1.376, 7.556], [1.952, 8.973, 7.556], [8.531, 5.175, 7.556], [4.412, 4.8, 7.556], [10.991, 1.002, 7.556], [-2.167, 8.599, 7.556], [1.537, 2.21, 9.019], [1.537, 9.806, 9.02], [8.116, 6.008, 9.02], [3.897, 4.025, 9.02], [10.476, 0.227, 9.019], [-2.682, 7.824, 9.02], [1.144, 5.161, 9.02], [7.724, 1.363, 9.02], [7.724, 8.959, 9.02], [2.193, 3.798, 9.183], [8.772, 0.0, 9.183], [-4.386, 7.597, 9.183], [-0.157, 10.015, 8.937], [6.422, 6.217, 8.937], [-0.157, 2.419, 8.937], [4.563, 2.453, 8.937], [4.563, 10.05, 8.937], [-2.016, 6.252, 8.937], [-4.406, 10.322, 8.937], [2.173, 6.524, 8.937], [8.752, 2.726, 8.937], [4.546, 1.866, 2.36], [4.546, 9.463, 2.36], [-2.033, 5.664, 2.36], [-3.89, 10.602, 2.359], [2.69, 6.803, 2.359], [9.268, 3.005, 2.359], [-0.657, 10.323, 2.36], [5.922, 6.525, 2.36], [-0.657, 2.727, 2.36], [1.971, 1.461, 2.0], [1.971, 9.058, 2.0], [8.55, 5.26, 2.0], [4.328, 4.775, 2.0], [10.907, 0.976, 2.0], [-2.251, 8.573, 2.0], [0.28, 5.159, 2.0], [6.859, 1.361, 2.0], [6.859, 8.958, 2.0], [4.143, 1.818, 9.621], [4.144, 9.415, 9.621], [-2.435, 5.617, 9.621], [-3.647, 10.276, 9.621], [2.932, 6.479, 9.622], [9.511, 2.68, 9.622], [-0.497, 10.695, 9.622], [6.082, 6.897, 9.621], [-0.497, 3.1, 9.621], [2.097, 1.377, 10.426], [2.098, 8.975, 10.426], [8.677, 5.177, 10.426], [2.03, 1.912, 11.285], [2.033, 9.511, 11.284], [8.616, 5.714, 11.284], [1.785, 0.422, 10.558], [1.785, 8.02, 10.561], [8.363, 4.223, 10.563], [4.338, 4.926, 10.426], [10.917, 1.128, 10.426], [-2.243, 8.725, 10.426], [-2.677, 8.403, 11.284], [3.908, 4.6, 11.285], [10.489, 0.801, 11.285], [5.321, 5.133, 10.559], [11.9, 1.337, 10.557], [-1.26, 8.931, 10.562], [0.144, 5.091, 10.426], [6.723, 1.293, 10.426], [6.723, 8.889, 10.426], [0.641, 4.88, 11.285], [7.221, 1.083, 11.285], [7.219, 8.676, 11.284], [-0.526, 5.839, 10.561], [6.052, 2.04, 10.559], [6.053, 9.637, 10.561]], "held_atoms": [0, 1, 2, 3, 4, 5, 6, 7, 8, 9, 10, 11, 12, 13, 14, 15, 16, 17, 18, 19, 20, 21, 22, 23, 24, 25, 26, 27, 28, 29, 30, 31, 32, 33, 34, 35, 36, 37, 38, 39, 40, 41, 105, 106, 107, 108, 109, 110, 111, 112, 113, 114, 115, 116, 117, 118, 119, 120, 121, 122], "kicked_atoms": [93], "direction_of_the_kick": [0, 0, 1], "moves_of_over_0.2_Å_by_the_end_of_the_trial_at_13.11_eV": {"Si 87": [0.69, 0.23, 0.24], "N 93": [1.08, 0.15, 4.8], "N 97": [-0.03, -0.24, 0.01], "N 103": [0.12, -0.19, 0.02], "H 123": [0.27, 0.17, 0.13], "H 125": [0.26, 0.07, 0.09], "H 126": [-0.14, 0.16, 0.08], "H 127": [0.1, -0.25, 0.04], "H 130": [0.01, -0.25, 0.05], "N 132": [0.27, 0.14, 0.0], "H 135": [0.61, 0.29, -0.18], "H 138": [0.44, 0.21, 0.28], "H 139": [0.31, -0.05, -0.06], "H 140": [-0.44, 0.23, 0.22], "N 141": [-0.2, -0.28, 0.36], "H 144": [-0.18, -0.1, 0.03], "H 145": [-1.75, -0.54, 2.67], "H 146": [-0.32, 0.25, -0.06], "H 147": [-0.77, 0.3, 0.72], "H 148": [-0.14, 0.0, 0.2], "H 153": [0.13, 0.19, -0.05], "H 154": [0.11, -0.3, -0.07], "H 157": [0.13, -0.15, 0.23]}}, "run_times": ["r²SCAN relaxation in VASP (159 atoms): 270 s on 32 vCPUs (AMD EPYC).", "single point in VASP (r²SCAN), 9 runs (157 to 159 atoms): 69 to 1,000 s each on 32 vCPUs (AMD EPYC).", "single points of a free atom or molecule in VASP, in several spin states (r²SCAN), 3 runs (1 to 2 atoms): 18 to 57 s each on 16 vCPUs (AMD EPYC, Intel Xeon).", "a leg of a r²SCAN trajectory in VASP, 12 runs (159 atoms): 491 to 5,399 s each on 32 vCPUs (AMD EPYC, Intel Xeon).", "single points in VASP (r²SCAN, r²SCAN+rVV10, PBEsol, RPBE), 2 runs (158 to 159 atoms): 149 to 433 s each on 32 vCPUs (AMD EPYC, Intel Xeon).", "single points of a free atom or molecule in VASP, in several spin states (r²SCAN, r²SCAN+rVV10, PBEsol, RPBE) (1 atoms): 28 s on 16 vCPUs (AMD EPYC).", "r²SCAN single point in VASP, with Bader's charges by critic2 (159 atoms): 172 s on 32 vCPUs (Intel Xeon).", "single points in VASP (r²SCAN, HSE06), 2 runs (158 to 159 atoms): 1,325 to 1,545 s each on 32 vCPUs (AMD EPYC).", "single points of a free atom or molecule in VASP, in several spin states (r²SCAN, HSE06) (1 atoms): 52 s on 16 vCPUs (AMD EPYC)."]}